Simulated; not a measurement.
{"material": "amorphous Nb₀.₈Al₀.₂O₂.₃ on GaN", "family": "amorphous insulators on GaN and silicon carbide", "design": {"channel": "GaN", "host": "Nb", "guest": "Al", "share": 0.2, "nitrogen": 0}, "what": "one cell of amorphous Nb₀.₈Al₀.₂O₂.₃", "formula": "Al6Nb24O69", "method": "Quenched from the melt with the learned potential PET-MAD, which also gave the vibrations, and relaxed with its cell in r²SCAN (our DFT code). The gap with vibrations is from one snapshot, so its difference from the gap at rest is noisy. A gap is at Γ. It passes over one filled level for every 20 anions, and up to as many empty ones that are spread over fewer than ten atoms. The number of empty levels that are passed over is 2 in r²SCAN, 1 in HSE06, and in dielectric-dependent PBE0 1 at rest and 1 in the snapshot. So those four gaps may not all end on the same level. With 1 empty level passed over in each, and the same filled ones, the gaps would be 3.59, 4.63, 5.67 and 5.52 eV. Our DFT code is version 0.2.0, and VASP is version 6.6.1, in our patched build r10. PET-MAD gives forces in two ways, as the gradient of its energy and by a quicker direct prediction, which needn't agree with it. This cell was quenched with the gradient, and the glasses in the method's own check against measurements with the direct forces. The optical permittivity is from r²SCAN in VASP.", "check_against_measurements": {"summary": "Barriers for holes were compared with 18 photoemission values from three groups, mostly of simple oxides on GaN. A change of insulator within one group's values was 0.63 eV off, against 1.03 eV for predicting no change, but among the metal oxides alone it was hardly better than predicting no change. Barriers for electrons failed the same check (1.6 eV off, no better than no change), and oxynitrides, the interface's own dipole and the other properties are unchecked.", "properties": {"barrier for holes": {"bar": "missed, with an error in a change of 0.63 eV, where 0.5 was allowed and predicting no change gives 1.03", "least_change_taken_as_resolved": "0.65 eV"}}, "failed": {"barrier for electrons": "an error in a change of 1.63 eV, against a bar of 0.50 and 1.60 for predicting no change"}}, "known_limit": "Against 12 measured cases on GaN and SiC, ten of this method's conduction edges were within about 0.8 eV, as often high as low. MgO's was about 3 eV too low, and that of an oxide of Al and Ti 1.5 eV too high. So a change in the barrier for electrons between insulators was no better than predicting none.", "caveats": ["By our own rule, a cell is partly crystallised if its cations' strongest Bragg peak is over half a perfect crystal's. Glassy ones have 0.15 to 0.4 of it, and some lie between.", "The hybrid's gaps of these glasses can miss those of real films by about 2 eV either way. Silica's is 9.9 eV against a measured 8.9 (Afanas'ev and Stesmans, 2000), and MgO's barriers on GaN are 2.3 eV for holes and 0.1 for electrons, against a measured 1.2 and 2.8 (Supardan and colleagues, 2019)."], "quench_ps": 14.7, "partly_crystallised": false, "density_g_cm3": 3.622, "optical_permittivity_zz": 3.572, "gap_ev": {"r2scan": 3.674, "hse06": 4.632, "dielectric_dependent_pbe0": 5.672, "dielectric_dependent_pbe0_with_vibrations": 5.521}, "cations": {"Al": {"anions_around": 4.167, "median_bond_angstrom": 1.761}, "Nb": {"anions_around": 4.958, "median_bond_angstrom": 1.906}}, "largest_force_left_ev_angstrom": 0.028, "structure_from_learned_potential": {"lattice_angstrom": [[11.693, 0.0, 0.0], [0.0, 11.693, 0.0], [0.0, 0.0, 11.693]], "sites_fractional": [["O", 0.8885, 0.5676, 0.1587], ["Nb", 0.8652, 0.4902, 0.3024], ["Nb", 0.4315, 0.176, 0.4845], ["Nb", 0.147, 0.356, 0.2036], ["O", 0.9953, 0.0362, 0.8126], ["O", 0.8869, 0.2496, 0.6966], ["O", 0.844, 0.7502, 0.5872], ["Nb", 0.7774, 0.2045, 0.2879], ["Al", 0.3748, 0.7227, 0.7582], ["O", 0.1427, 0.5919, 0.9291], ["O", 0.1304, 0.9533, 0.2749], ["O", 0.5974, 0.5255, 0.5222], ["Nb", 0.3837, 0.9316, 0.9602], ["Nb", 0.2769, 0.884, 0.2491], ["O", 0.2853, 0.3949, 0.9203], ["O", 0.7401, 0.1922, 0.463], ["O", 0.0654, 0.6262, 0.5935], ["O", 0.6762, 0.0678, 0.9345], ["Nb", 0.036, 0.0715, 0.2173], ["O", 0.9007, 0.985, 0.1916], ["Nb", 0.9183, 0.7242, 0.1411], ["Al", 0.9153, 0.6246, 0.573], ["O", 0.3391, 0.2743, 0.7326], ["O", 0.4303, 0.1937, 0.3291], ["O", 0.3902, 0.8178, 0.6421], ["O", 0.9066, 0.5598, 0.4338], ["O", 0.3004, 0.2774, 0.1459], ["O", 0.2732, 0.6008, 0.463], ["O", 0.202, 0.3886, 0.5386], ["Nb", 0.1663, 0.753, 0.9745], ["O", 0.287, 0.1805, 0.5365], ["O", 0.8792, 0.7863, 0.2783], ["Nb", 0.7589, 0.1939, 0.6195], ["O", 0.546, 0.2222, 0.1195], ["O", 0.2966, 0.7259, 0.2541], ["O", 0.8473, 0.0122, 0.6002], ["O", 0.6621, 0.8484, 0.1781], ["Nb", 0.1285, 0.4358, 0.8988], ["O", 0.1499, 0.428, 0.7323], ["O", 0.6421, 0.8894, 0.6467], ["O", 0.6603, 0.1107, 0.7097], ["O", 0.3789, 0.0006, 0.2261], ["Nb", 0.8369, 0.405, 0.7729], ["O", 0.7271, 0.5168, 0.8288], ["O", 0.5088, 0.8681, 0.0209], ["O", 0.9244, 0.1591, 0.3149], ["Al", 0.7725, 0.8746, 0.5669], ["O", 0.5047, 0.4467, 0.7396], ["O", 0.4579, 0.5574, 0.3122], ["Al", 0.6624, 0.8086, 0.0271], ["O", 0.5078, 0.2993, 0.5417], ["O", 0.4951, 0.0304, 0.5212], ["Nb", 0.4277, 0.3559, 0.8507], ["O", 0.3123, 0.7831, 0.8828], ["O", 0.6841, 0.8551, 0.8809], ["O", 0.0017, 0.4025, 0.2725], ["O", 0.0778, 0.7369, 0.1148], ["O", 0.8805, 0.5056, 0.662], ["O", 0.0875, 0.1638, 0.6167], ["Nb", 0.5833, 0.6088, 0.3902], ["O", 0.7504, 0.3009, 0.8955], ["O", 0.1275, 0.202, 0.2606], ["O", 0.8219, 0.7844, 0.038], ["O", 0.0998, 0.3747, 0.0543], ["O", 0.5111, 0.6788, 0.797], ["Nb", 0.59, 0.5771, 0.8888], ["Nb", 0.4541, 0.8728, 0.5129], ["Nb", 0.004, 0.028, 0.6494], ["O", 0.5436, 0.7609, 0.4376], ["O", 0.736, 0.8963, 0.4231], ["Al", 0.5753, 0.4114, 0.6136], ["O", 0.4976, 0.4683, 0.9583], ["O", 0.7027, 0.3456, 0.6553], ["Nb", 0.4074, 0.1663, 0.1636], ["O", 0.2361, 0.0135, 0.8681], ["Nb", 0.1997, 0.55, 0.5941], ["O", 0.3326, 0.8834, 0.4151], ["Nb", 0.1982, 0.278, 0.6555], ["O", 0.2605, 0.8715, 0.0742], ["O", 0.4667, 0.9646, 0.8162], ["Nb", 0.7635, 0.9187, 0.2712], ["O", 0.7632, 0.3672, 0.3191], ["O", 0.0692, 0.8281, 0.8966], ["O", 0.6915, 0.0691, 0.2747], ["O", 0.0735, 0.0922, 0.0614], ["O", 0.5201, 0.2421, 0.9011], ["O", 0.083, 0.913, 0.6062], ["Nb", 0.1139, 0.0964, 0.9019], ["O", 0.7125, 0.5903, 0.3068], ["O", 0.3806, 0.0789, 0.0244], ["O", 0.2305, 0.4796, 0.2553], ["Nb", 0.6226, 0.9644, 0.7898], ["Nb", 0.6679, 0.2108, 0.9912], ["Al", 0.3101, 0.59, 0.3182], ["O", 0.7707, 0.2246, 0.1255], ["O", 0.9642, 0.418, 0.8692], ["O", 0.2924, 0.6103, 0.7069], ["O", 0.1343, 0.2386, 0.8353], ["O", 0.6285, 0.6621, 0.0127]]}, "structure_after_r2scan": {"lattice_angstrom": [[11.815, 0.135, 0.084], [0.135, 11.589, -0.112], [0.084, -0.112, 11.708]], "sites_fractional": [["O", 0.8877, 0.5629, 0.1595], ["Nb", 0.8627, 0.4902, 0.305], ["Nb", 0.4409, 0.1673, 0.4877], ["Nb", 0.1439, 0.3561, 0.2034], ["O", 0.0069, 0.0421, 0.798], ["O", 0.8757, 0.2378, 0.6918], ["O", 0.8634, 0.7569, 0.5905], ["Nb", 0.7713, 0.2023, 0.2895], ["Al", 0.3807, 0.7241, 0.7584], ["O", 0.1355, 0.5927, 0.9217], ["O", 0.1222, 0.9519, 0.2679], ["O", 0.5814, 0.5224, 0.5191], ["Nb", 0.3852, 0.9263, 0.9638], ["Nb", 0.2694, 0.8824, 0.2446], ["O", 0.2858, 0.4021, 0.9201], ["O", 0.717, 0.1893, 0.459], ["O", 0.0746, 0.62, 0.5879], ["O", 0.6915, 0.0753, 0.9263], ["Nb", 0.0267, 0.0694, 0.212], ["O", 0.8957, 0.9799, 0.1951], ["Nb", 0.9195, 0.7194, 0.1411], ["Al", 0.9258, 0.6242, 0.5735], ["O", 0.3467, 0.2684, 0.7405], ["O", 0.436, 0.1918, 0.3345], ["O", 0.3899, 0.8183, 0.6428], ["O", 0.9048, 0.5617, 0.4349], ["O", 0.2999, 0.2753, 0.1542], ["O", 0.285, 0.6087, 0.4598], ["O", 0.2404, 0.3915, 0.5372], ["Nb", 0.1643, 0.7544, 0.9703], ["O", 0.2977, 0.1687, 0.5422], ["O", 0.8808, 0.7806, 0.2807], ["Nb", 0.7413, 0.189, 0.6149], ["O", 0.5456, 0.2201, 0.1226], ["O", 0.2973, 0.7234, 0.2476], ["O", 0.8405, 0.0283, 0.5969], ["O", 0.6568, 0.8394, 0.1897], ["Nb", 0.1268, 0.4331, 0.8963], ["O", 0.1583, 0.4311, 0.7277], ["O", 0.668, 0.8887, 0.6654], ["O", 0.6395, 0.1161, 0.7041], ["O", 0.3706, 0.9985, 0.2307], ["Nb", 0.8383, 0.4029, 0.7653], ["O", 0.729, 0.5178, 0.8219], ["O", 0.5028, 0.8565, 0.0311], ["O", 0.9173, 0.1586, 0.3182], ["Al", 0.7856, 0.8794, 0.5706], ["O", 0.5049, 0.4466, 0.7445], ["O", 0.4574, 0.5481, 0.3001], ["Al", 0.6584, 0.8013, 0.0383], ["O", 0.5111, 0.2906, 0.5527], ["O", 0.4963, 0.0133, 0.5127], ["Nb", 0.4292, 0.3561, 0.8558], ["O", 0.3114, 0.7818, 0.8821], ["O", 0.6784, 0.8572, 0.8984], ["O", 0.0006, 0.4028, 0.2745], ["O", 0.0766, 0.7361, 0.1105], ["O", 0.888, 0.5039, 0.6597], ["O", 0.0863, 0.2006, 0.6125], ["Nb", 0.5745, 0.6017, 0.385], ["O", 0.7507, 0.3094, 0.9003], ["O", 0.1176, 0.2002, 0.2519], ["O", 0.8192, 0.782, 0.0459], ["O", 0.1013, 0.3792, 0.0542], ["O", 0.5144, 0.6807, 0.8019], ["Nb", 0.5911, 0.5736, 0.8886], ["Nb", 0.4328, 0.8655, 0.503], ["Nb", 0.9954, 0.0676, 0.639], ["O", 0.5306, 0.757, 0.4287], ["O", 0.7375, 0.8929, 0.4299], ["Al", 0.5728, 0.4112, 0.6155], ["O", 0.4989, 0.469, 0.9621], ["O", 0.7042, 0.3519, 0.6522], ["Nb", 0.4098, 0.1647, 0.1691], ["O", 0.2427, 0.0149, 0.8736], ["Nb", 0.2145, 0.5527, 0.5896], ["O", 0.3089, 0.8817, 0.4153], ["Nb", 0.2139, 0.2847, 0.6536], ["O", 0.256, 0.8716, 0.0727], ["O", 0.4733, 0.9552, 0.8244], ["Nb", 0.7607, 0.9117, 0.2769], ["O", 0.7648, 0.3667, 0.3267], ["O", 0.0712, 0.8388, 0.898], ["O", 0.6899, 0.0637, 0.2736], ["O", 0.0601, 0.0883, 0.055], ["O", 0.5225, 0.2408, 0.9066], ["O", 0.0733, 0.9609, 0.5702], ["Nb", 0.1157, 0.0956, 0.8999], ["O", 0.7084, 0.5884, 0.3092], ["O", 0.3866, 0.0749, 0.0308], ["O", 0.2248, 0.4795, 0.2591], ["Nb", 0.6289, 0.9652, 0.8004], ["Nb", 0.6698, 0.2169, 0.9913], ["Al", 0.3117, 0.5881, 0.3123], ["O", 0.767, 0.2252, 0.1289], ["O", 0.9668, 0.4119, 0.8602], ["O", 0.3016, 0.6116, 0.7046], ["O", 0.1408, 0.241, 0.8439], ["O", 0.6333, 0.6537, 0.0148]]}, "run_times": ["r²SCAN and HSE06 on the channel's crystal in our DFT code (4 atoms): 11 s on 16 vCPUs (Intel Xeon).", "melt and quench of the insulator on the channel with PET-MAD, 10 runs (276 atoms): 910 to 1,704 s each on 16 vCPUs (AMD EPYC, Intel Xeon).", "r²SCAN relaxation of the stack in our DFT code, 10 runs (366 atoms): 404 to 1,589 s each on 16 vCPUs (AMD EPYC, Intel Xeon).", "melt, quench and vibrations of the glass with PET-MAD, on its energy's gradient, 6 runs (99 atoms): 1,696 to 2,313 s each on 4 vCPUs (Intel Xeon).", "r²SCAN relaxation of the glass in our DFT code, 6 runs (99 atoms): 144 to 1,518 s each on 16 vCPUs (AMD EPYC, Intel Xeon).", "levels of the glass in our DFT code, once with HSE06 and twice with dielectric-dependent PBE0, 6 runs (99 atoms): 218 to 485 s each on 16 vCPUs (AMD EPYC, Intel Xeon)."]}